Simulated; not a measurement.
{"formula": "LiP", "space_group": "P2_12_12_1", "property": "refractive index and optical absorption", "method": {"name": "r²SCAN by independent particles, moved to HSE06's gap, without excitons, local fields, phonons or spin–orbit coupling", "program": "dft", "known_error": "In our tests on 54 crystals with direct gaps over 1.2 eV, it missed the refractive index measured below the gap by 3% on average, while Abbe numbers were about a quarter too high, and absorption near the edge was often only half the measured."}, "notes": ["The onsets share the error of HSE06's gap. In our tests on 150 semiconductors to which it gave 1 to 4 eV, HSE06 missed the measured gap by 0.3 eV on average, and was up to about 1 eV too narrow in ionic ones.", "Coordinates of k are in the reciprocal axes of the conventional cell.", "The remaining notes are on the crystal's structure and ground state.", "The gap in r²SCAN is typically 20 to 30% too narrow, by our tests."], "caution": "Some of these results are doubtful; see the notes after them.", "values": {"refractive_index_at_long_wavelengths": 2.96, "electronic_permittivity": 8.75, "refractive_index_at_589_nm": 3.55, "refractive_index_at_589_nm_by_polarisation": {"along a": 3.72, "along b": 3.52, "along c": 3.42}, "birefringence_at_long_wavelengths": 0.14, "birefringence_at_589_nm": 0.303, "abbe_number": null, "onset_of_direct_absorption_at_1_per_μm_eV": 1.89, "onset_above_band_gap_eV": 0.22, "onset_of_direct_absorption_at_10_per_μm_eV": 2.41, "direct_absorption_at_589_nm_per_μm": 5.0, "efficiency_of_an_ideal_solar_cell_0.5_μm_thick_by_direct_absorption_percent": 21.8}, "structure": {"cell": {"a": 4.915, "b": 5.63, "c": 9.258}, "sites": [["Li", "4a", 0.1307, 0.1036, 0.0658], ["Li", "4a", 0.1569, 0.2178, 0.7539], ["P", "4a", 0.1199, 0.1637, 0.3672], ["P", "4a", 0.1369, 0.5376, 0.9519]], "relaxed_in": "r²SCAN", "starting_structure": "a calculated one from the Alexandria database"}, "ground_state": {"method": "r²SCAN", "program": "dft", "energy_above_hull_meV_per_atom": 7, "magnetic_order": "none"}, "notes_on_the_results": {"notes": ["Every transition is moved up by 0.40 eV, which makes the least direct gap 1.82 eV, as in HSE06. The band gap in HSE06 is 1.68 eV, and without phonons nothing is absorbed between the two.", "The transition across r²SCAN's least direct gap, at a point near k = (0, 0.28, 0), is weak: its Kane energy 2|p|²/m is 0.51 eV, as a mean over polarisations (1.2 along a, 0.00 along b and 0.32 along c). The first transition at that point whose mean Kane energy is 1 eV or more lies 1.15 eV higher.", "Some polarisation reaches 1 per μm at 1.83 eV, and at 2.00 eV all of them do, a spread of 0.17 eV. By axis, it is first reached at 1.83 eV along a, 1.98 eV along b and 2.00 eV along c.", "Up to 9 eV, the mean ε₂, smoothed by 0.1 eV, has peaks of 12 at 4.6 eV and 11 at 6.6 eV.", "Light of 589 nm lies above the direct gap, so the index there is the real part of a complex one, which we haven't tested and which can change fast with the wavelength. The mean index rises by 0.3094 from 656 to 486 nm, for an Abbe number of 8.3, which doesn't count, since the crystal absorbs at or near those wavelengths.", "Sunlight (AM1.5G) offers 23.2 mA/cm² above the band gap of 1.68 eV, of which a film 500 nm thick on a mirror, with no reflection at its front, absorbs 17.3 by direct transitions. With only the radiative loss of a perfect absorber with that gap, a film's efficiency would be 21.8%.", "The remaining notes are on the crystal's structure and ground state.", "The crystal lies 7 meV per atom above another structure of this formula, a measured one (COD 9015447) in space group P2_1/c."]}, "run_times": {"this_property": ["HSE06 single point with band energies (16 atoms, 64 k-points, bands at 3 k-points): 20 s on 16 vCPUs (Intel Xeon).", "r²SCAN single point with independent-particle optics (16 atoms, 64 k-points, 85 bands, k·p interpolation between the k-points): 44 s on 4 vCPUs (Intel Xeon).", "r²SCAN single point with independent-particle optics (16 atoms, 64 k-points, 1 k-point for the optics, 22 empty bands): 19 s on 4 vCPUs (Intel Xeon).", "Together these used 9.5 vCPU-minutes."]}}